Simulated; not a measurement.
{"formula": "Sr2LaAg2", "space_group": "P4/mbm", "property": "optical response and colour of a metal", "method": {"name": "r²SCAN", "program": "dft", "known_error": "In our tests on 21 metals, its reflectance near 633 nm missed the measured one by 4 percentage points in the median, but by 19 to 28 in copper, TiN and AuAl₂, and in an earlier test by 38 in VN."}, "notes": ["The spectrum is that of independent particles, without local fields or spin–orbit coupling. The free electrons' damping isn't calculated, but taken as 0.1 eV. The transitions between bands are smeared by 0.1 eV, and their lifetimes, which would smooth peaks and dips, are left out.", "A reflectance is a flat surface's at normal incidence, and the colour is that of its mirror reflection in daylight. They and ε are means over polarisations. The film is free-standing and has that mean ε, and the sunlight is AM1.5G. The sphere is far smaller than the wavelength, and a value for a range is a mean over photon energy.", "r²SCAN puts the filled d bands of Ag too high, so any transitions from them begin too low, in a true metal by some tenths of an eV. r²SCAN misplaces the f levels of La, so the transitions from or to them are unreliable.", "The lowest plasmon is taken as the first energy at which ε₁ rises through zero with an ε₂ under 2, or under 5 if that zero is sharp. The strongest peak of energy loss can lie far higher."], "values": {"unscreened_plasma_energy_of_free_electrons_eV": 2.55, "least_unscreened_plasma_energy_over_polarisations_eV": 2.36, "polarisation_of_plasmon_and_onset": "along c", "lowest_plasmon_eV": 4.22, "interband_onset_eV": null, "width_of_clear_window_above_plasmon_eV": 0.0, "reflectance_percent": {"450 nm": 53, "550 nm": 59, "633 nm": 58, "650 nm": 58}, "permittivity_at_633_nm": {"ε1": -5.9, "ε2": 13}, "interband_ε2": {"0.5 eV": 59, "0.75 eV": 46, "1 eV": 33, "1.25 eV": 20, "1.5 eV": 16, "2 eV": 13, "3 eV": 5.5, "5 eV": 3.2}, "plasmonic_quality_−ε1/ε2_at_633_nm": 0.44, "colour_CIELAB": {"L*": 81, "a*": -3, "b*": 5, "C*": 6}, "sunlight_absorbed_by_an_opaque_piece_percent": 39, "daylight_through_a_10_nm_film_percent": 37, "width_of_hyperbolic_range_eV": 0.0, "absorption_of_a_small_sphere_in_water_um2_per_um3": {"400 to 700 nm": 33, "700 to 1350 nm": 7.2}, "mean_interband_ε2_from_800_to_2500_nm": 33}, "structure": {"cell": {"a": 8.294, "c": 4.807}, "sites": [["Sr", "4g", 0.1683, 0.6683, 0], ["La", "2b", 0, 0, 0.5], ["Ag", "4h", 0.3765, 0.8765, 0.5]], "relaxed_in": "r²SCAN", "starting_structure": "a calculated one from the Alexandria database"}, "ground_state": {"method": "r²SCAN", "program": "dft", "energy_above_hull_meV_per_atom": 56, "magnetic_order": "none"}, "notes_on_the_results": {"notes": ["The free electrons' plasma energy is 2.55 eV (2.4 across c and 2.9 along c). The plasmon is given for light polarised along c, where the crystal conducts best. With the transitions between bands, the lowest plasmon lies at 4.22 eV, where that polarisation's ε₁ rises through zero and ε₂, with the free electrons' part, is 2.3. With such a loss a zero counts only if its width is under a fifth of its energy, and this one's width is 0.66 eV. By axis, the lowest plasmons are: none under 8 eV (a zero at 4.72 eV is too damped) across c and 4.22 eV along c.", "Up to 8 eV, the mean ε₂ of the transitions between bands has a local peak of 4.1 at 5.2 eV. For light polarised along c, the ε₂ of the transitions between bands is already over 1 at 0.3 eV, the lowest energy that is looked at, so no onset is given. It is over 1 at the plasmon, so no clear window, in which it would stay under 1, opens there.", "Between 0.5 and 5 eV, a small sphere of it in water absorbs with its most prominent peak at 3.56 eV, where its cross-section for each volume is 109 μm² per μm³ and ε is −2.9 + 2.7i for the polarisation that absorbs most. The sphere's plasmon needs ε₁ near −3.5 and a small ε₂.", "From 5.54 eV to 6.41 eV, ε₁ is negative for one polarisation and positive for another, and that is the widest of several such stretches. But to count as hyperbolic it has to be larger in size than ε₂ in both, and no such range is 0.05 eV wide. Within that stretch it comes nearest at 5.70 eV, where ε is −0.71 + 3.1i across c and 0.66 + 2.8i along c."]}, "run_times": {"this_property": ["r²SCAN single point with independent-particle optics (10 atoms, 180 k-points, 45-point k-mesh for the optics, 203 bands, k·p interpolation between the k-points): 98 s on 4 vCPUs (AMD EPYC)."]}}